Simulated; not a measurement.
{"formula": "KLiICl", "space_group": "P3m1", "property": "relaxed structure and formation energy", "method": {"name": "r²SCAN+rVV10", "program": "dft"}, "notes": ["A learned potential took the relaxation's first steps, and DFT finished it. No distortion of lower symmetry was looked for, except any that an order of spins or orbitals brings, so the crystal may be unstable against one.", "The values with spin–orbit coupling rest on a further run, with no atom moved. All the others leave it out.", "The hull is built from a list of measured and predicted phases of these elements, in the same method. Most of those were relaxed by a learned potential and then loosely by DFT, which in a few left the potential's cell as it was.", "The formation energy is relative to bcc K, bcc Li, solid I₂ and Cl₂ molecules.", "The gap of a halide in r²SCAN+rVV10 is typically 25 to 35% too narrow, by our tests.", "With spin–orbit coupling a gap in r²SCAN+rVV10 is usually too narrow, so it needn't be nearer the real one than the gap without."], "structure": {"cell": {"a": 4.588, "c": 7.169}, "sites": [["K", "1a", 0, 0, 0], ["Li", "1b", "1/3", "2/3", 0.5059], ["I", "1c", "2/3", "1/3", 0.6598], ["Cl", "1b", "1/3", "2/3", 0.1937]], "relaxed_in": "r²SCAN+rVV10", "before_relaxation": {"source": "a calculated one from the Alexandria database", "space_group": "P3m1", "cell": {"a": 4.637, "c": 7.439}, "sites": [["K", "1a", 0, 0, 0], ["Li", "1b", "1/3", "2/3", 0.4969], ["I", "1c", "2/3", "1/3", 0.653], ["Cl", "1b", "1/3", "2/3", 0.1913]]}}, "values": {"formation_energy_eV_per_atom": -1.817, "energy_above_hull_meV_per_atom": 92, "cohesive_energy_eV_per_atom": 3.14, "band_gap_eV": 5.08, "gap_is_direct": true, "least_direct_gap_eV": 5.08, "density_g_per_cm3": 2.65, "volume_Å3_per_atom": 32.67, "magnetic_order": "none", "formation_energy_with_spin_orbit_eV_per_atom": -1.81, "band_gap_with_spin_orbit_eV": 4.77, "least_direct_gap_with_spin_orbit_eV": 4.77, "dimensions_of_bonding": 3, "is_polar": true, "nearest_neighbours_Å": {"Li–Cl": 2.24, "Li–I": 2.87, "K–Cl": 2.99}, "neighbours": {"K": "3 Cl at 2.99 Å and 3 I at 3.60 Å [KCl₃I₃ octahedron, angles 79 to 100°]", "Li": "1 Cl at 2.24 Å and 3 I at 2.87 Å [LiClI₃ tetrahedron, angles 106 to 113°]", "I": "3 Li at 2.87 Å and 3 K at 3.60 Å", "Cl": "1 Li at 2.24 Å and 3 K at 2.99 Å"}, "lowest_mixture_of_other_formulas": [{"formula": "LiCl", "space_group": "Fm-3m", "share_of_atoms": 0.5, "formation_energy_eV_per_atom": -2.126, "structure_is_from": "the Materials Project"}, {"formula": "KI", "space_group": "Fm-3m", "share_of_atoms": 0.5, "formation_energy_eV_per_atom": -1.693, "structure_is_from": "the Materials Project"}], "energy_above_that_mixture_meV_per_atom": 92}, "notes_on_the_results": {"notes": ["Through its 3 I and 1 Cl, Li shares corners with 6 Li (Li–I–Li 106°). That count leaves out K.", "Another structure of this formula, one from the Materials Project in space group P4/mmm, lies 67 meV per atom above the crystal.", "No moments survive from a start with parallel spins.", "The band gap is direct, at Γ."], "on_the_method": {"known_error": "On compounds with a large volume per atom in our tests, it missed measured formation enthalpies by 0.06 eV per atom and volumes by 1.7% on average. Its competing phases and elements may have used any of our builds. Put on one zero, their energies agreed within 0.13 meV per atom in nine of ten, but about one magnetic run in fifty ended in another state."}}, "run_times": {"relaxation_and_ground_state": ["The learned potential PET-MAD, first guess at the structure, which DFT may not use (4 atoms): 15 s on 4 vCPUs (AMD EPYC).", "r²SCAN+rVV10 single point, 3 runs (4 atoms): from 5 s (75 k-points) to 8 s (384 k-points) on 4 vCPUs (Intel Xeon), summing to 20 s.", "r²SCAN+rVV10 relaxation (4 atoms, 100 k-points, 5 steps): 9 s on 4 vCPUs (Intel Xeon).", "r²SCAN+rVV10 single point with band energies, 2 runs (4 atoms, 100 k-points): 5 s (bands at 3 k-points) and 9 s (bands at 68 k-points) on 4 vCPUs (Intel Xeon).", "r²SCAN+rVV10+SOC single point with band energies (4 atoms, 75 k-points, bands at 8 k-points): 9 s on 4 vCPUs (Intel Xeon).", "r²SCAN+rVV10+SOC single point with band energies (4 atoms, 75 k-points, with a search for the band edges over many further k-points): 5 s on 16 vCPUs (Intel Xeon).", "Together these used 5.8 vCPU-minutes."]}}